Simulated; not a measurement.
{"formula": "C10H12MoO2S4", "space_group": "P-1", "property": "relaxed structure and formation energy", "method": {"name": "r²SCAN+rVV10", "program": "dft", "known_error": "On molecular and organic crystals with hydrogen in our tests, none with a Hubbard U, it put 14 formation energies 0.1 eV per atom below their measured enthalpies, and made volumes 5% too small, on average. Its competing phases and elements may have used any of our builds. Put on one zero, their energies agreed within 0.13 meV per atom in nine of ten, but about one magnetic run in fifty ended in another state."}, "notes": ["The hull is built from a list of measured and predicted phases of these elements, in the same method. Most of those were relaxed by a learned potential and then loosely by DFT, which in a few left the potential's cell as it was.", "In our tests the cohesive energies of 22 transition metals missed by 0.4 eV per atom on average, and a compound carries its elements' errors in proportion.", "The formation energy leaves out zero-point energy, which matters with so much hydrogen.", "The cohesive energy is relative to free atoms, and not to free molecules.", "An organic compound can lie far above the hull and still keep, since its bonds change only over high barriers.", "The groups are judged by their atoms' distances, and leave out bonds to metals.", "A label such as H1 counts that element's sites, in the structure's order.", "The formation energy is relative to bcc Mo, H₂ molecules, graphite, O₂ molecules and orthorhombic S₈.", "Our list of phases has no other structure of this formula, so none was compared."], "caution": "Some of these results are doubtful; see the notes after them.", "structure": {"cell": {"a": 7.011, "b": 7.337, "c": 13.635, "alpha": 93.23, "beta": 92.26, "gamma": 95.06}, "sites": [["Mo", "2i", 0.226, 0.2789, 0.2365], ["H", "2i", 0.0724, 0.7804, 0.4841], ["H", "2i", 0.146, 0.6344, 0.1104], ["H", "2i", 0.2225, 0.1246, 0.8505], ["H", "2i", 0.1462, 0.8751, 0.1146], ["H", "2i", 0.1718, 0.3547, 0.8418], ["H", "2i", 0.2349, 0.3197, 0.583], ["H", "2i", 0.2829, 0.914, 0.4546], ["H", "2i", 0.2968, 0.7643, 0.0333], ["H", "2i", 0.2906, 0.7648, 0.5514], ["H", "2i", 0.3801, 0.2726, 0.4826], ["H", "2i", 0.3751, 0.1316, 0.5836], ["H", "2i", 0.4036, 0.3039, 0.8808], ["C", "2i", -0.0015, 0.7396, 0.9877], ["C", "2i", 0.0433, 0.1032, 0.2995], ["C", "2i", 0.1567, 0.7536, 0.0654], ["C", "2i", 0.191, 0.2663, 0.9891], ["C", "2i", 0.2512, 0.2631, 0.885], ["C", "2i", 0.2267, 0.7803, 0.4781], ["C", "2i", 0.2774, 0.6305, 0.4074], ["C", "2i", 0.3717, 0.2726, 0.5626], ["C", "2i", 0.3979, 0.0801, 0.2514], ["C", "2i", 0.4648, 0.6081, 0.3876], ["O", "2i", 0.0585, 1.0028, 0.665], ["O", "2i", 0.4933, 0.9621, 0.2605], ["S", "2i", 0.0586, 0.7343, 0.8672], ["S", "2i", 0.0953, 0.4851, 0.3519], ["S", "2i", 0.3663, 0.2685, 0.0801], ["S", "2i", 0.4832, 0.5587, 0.6973]], "relaxed_in": "r²SCAN+rVV10", "before_relaxation": {"source": "a measured one from the Crystallography Open Database", "space_group": "P-1", "cell": {"a": 7.098, "b": 7.721, "c": 13.718, "alpha": 93.59, "beta": 94.12, "gamma": 95.55}, "sites": [["Mo", "2i", 0.2284, 0.2814, 0.2334], ["H", "2i", 0.1052, 0.758, 0.4757], ["H", "2i", 0.1543, 0.6408, 0.1051], ["H", "2i", 0.1782, 0.1563, 0.8458], ["H", "2i", 0.1775, 0.8452, 0.1089], ["H", "2i", 0.2032, 0.3608, 0.8526], ["H", "2i", 0.2412, 0.3206, 0.5946], ["H", "2i", 0.285, 0.8786, 0.4527], ["H", "2i", 0.2866, 0.7376, 0.0347], ["H", "2i", 0.2993, 0.7508, 0.5368], ["H", "2i", 0.3501, 0.2921, 0.5004], ["H", "2i", 0.3638, 0.1631, 0.5838], ["H", "2i", 0.3744, 0.2573, 0.8841], ["C", "2i", 0.0058, 0.7362, 0.9911], ["C", "2i", 0.0447, 0.1215, 0.3013], ["C", "2i", 0.171, 0.7403, 0.0668], ["C", "2i", 0.1787, 0.2614, 0.9863], ["C", "2i", 0.2391, 0.2587, 0.8828], ["C", "2i", 0.2406, 0.7661, 0.4731], ["C", "2i", 0.2912, 0.6256, 0.4007], ["C", "2i", 0.3546, 0.2825, 0.5699], ["C", "2i", 0.4023, 0.0913, 0.2527], ["C", "2i", 0.4742, 0.6047, 0.3814], ["O", "2i", 0.0578, 0.9702, 0.6606], ["O", "2i", 0.4981, 0.9822, 0.2643], ["S", "2i", 0.0572, 0.7273, 0.87], ["S", "2i", 0.1063, 0.485, 0.3438], ["S", "2i", 0.3572, 0.2591, 0.0784], ["S", "2i", 0.4805, 0.5595, 0.7024]]}}, "values": {"formation_energy_eV_per_atom": -0.216, "energy_above_hull_meV_per_atom": 196, "cohesive_energy_eV_per_atom": 4.67, "band_gap_eV": 1.3, "gap_is_direct": true, "least_direct_gap_eV": 1.3, "density_g_per_cm3": 1.85, "volume_Å3_per_atom": 12.01, "magnetic_order": "none", "covalent_groups_of_non_metals_per_formula_unit": {"C4H6S2": 2, "CO": 2}, "dimensions_of_bonding": 0, "is_polar": false, "nearest_neighbours_Å": {"H–C": 1.09, "C–O": 1.15, "C–C": 1.37, "C–S": 1.71, "Mo–C": 1.99}, "neighbours": {"Mo": "2 C at 1.99 Å (82° apart) and 4 S (1 at 2.38 and 3 at 2.39 Å) [MoC₂S₄ trigonal prism]", "H1, H2, H3, H4, H5, H6, H7, H8, H9, H10, H11 and H12": "1 C at 1.09 to 1.10 Å", "C1, C4, C7 and C10": "2 C at 1.37 to 1.50 Å (121 to 122° apart) and 1 S at 1.71 Å", "C2 and C9": "1 O at 1.15 Å and 1 Mo at 1.99 Å (O–C–Mo 178°)", "C3, C5, C6 and C8": "3 H at 1.09 to 1.10 Å and 1 C at 1.50 Å", "O1 and O2": "1 C at 1.15 Å", "S1, S2, S3 and S4": "1 C at 1.71 Å and 1 Mo at 2.38 to 2.39 Å (C–S–Mo 109 to 110°)"}, "lowest_mixture_of_other_formulas": [{"formula": "CH4", "space_group": "I-43m", "share_of_atoms": 0.345, "formation_energy_eV_per_atom": -0.258, "structure_is_from": "the Materials Project"}, {"formula": "C", "share_of_atoms": 0.276}, {"formula": "H2O", "space_group": "R-3", "share_of_atoms": 0.207, "formation_energy_eV_per_atom": -1.067, "structure_is_from": "the Materials Project"}, {"formula": "MoS2", "space_group": "P6_3/mmc", "share_of_atoms": 0.103, "formation_energy_eV_per_atom": -0.991, "structure_is_from": "the Materials Project"}, {"formula": "S", "share_of_atoms": 0.069}], "energy_above_that_mixture_meV_per_atom": 196}, "measured": ["Measured at 213 K: a = 7.098 Å, b = 7.721 Å, c = 13.718 Å, α = 93.59°, β = 94.12° and γ = 95.55° (Inorganic Chemistry, 2000; COD 4300131). The relaxed volume is 6.4% smaller. In the measured cell, the relaxed fractional coordinates put every atom but H within 0.26 Å of its measured place, and every H within 0.43 Å. A measured place of H is often rough, above all where it was found with X-rays, which hardly see H and put it too near the atom that it is bonded to."], "notes_on_the_results": {"notes": ["DFT reaches this structure both by itself and after a learned potential has taken the relaxation's first steps. No distortion of lower symmetry was looked for, except any that an order of spins or orbitals brings, so the crystal may be unstable against one.", "Its volume ends 6% smaller than in the measured structure from which it began. The calculation leaves out thermal and zero-point expansion.", "The strongest bonds, judged by their lengths, form separate MoH₁₂C₁₀O₂S₄ groups, and the shortest contact between those is H–H at 2.34 Å. Between atoms other than H it is C–O at 3.20 Å.", "No moments survive from a start with parallel spins.", "The band gap is direct, at Γ. The conduction bands are as low at the zone-boundary point k = (0, 0.5, −0.5), to within 0.01 eV. Here k is in the reciprocal axes of the conventional cell.", "In our tests on crystals of molecules, so narrow a gap in r²SCAN+rVV10 was typically 25 to 40% narrower than HSE06's."]}, "run_times": {"relaxation_and_ground_state": ["The learned potential PET-MAD, first guess at the structure, which DFT may not use (58 atoms): 51 s on 4 vCPUs (Intel Xeon).", "r²SCAN+rVV10 single point, 2 runs (58 atoms, 18 k-points, spin-polarised): 12 to 18 s each on 16 vCPUs (AMD EPYC).", "r²SCAN+rVV10 relaxation, 4 runs (58 atoms): from 10 s (18 k-points, 2 steps) to 74 s (18 k-points, 15 steps) on 16 vCPUs, summing to 2.3 min.", "r²SCAN+rVV10 single point with band energies, 2 runs (58 atoms, 18 k-points): 44 s (bands at 30 k-points) and 53 s (bands at 94 k-points) on 16 vCPUs.", "Together these used 74 vCPU-minutes."]}}